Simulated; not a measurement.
{"formula": "CuHgF3", "space_group": "P-1", "property": "refractive index and optical absorption", "method": {"name": "r²SCAN by independent particles, moved to HSE06's gap, without excitons, local fields, phonons or spin–orbit coupling", "program": "dft", "known_error": "We have no test on magnets, and in our tests on 54 other crystals with direct gaps over 1.2 eV, it missed the refractive index measured below the gap by 3% on average."}, "notes": ["The onsets share the error of HSE06's gap. In our tests on 44 magnetic insulators of 3d metals, HSE06 missed the measured gap, mostly an edge of absorption, by 0.7 eV on average, and was usually too wide.", "The remaining notes are on the crystal's structure and ground state.", "r²SCAN can choose the wrong magnetic order, or give one to a crystal that really has none."], "caution": "Some of these results are doubtful; see the notes after them.", "structure": {"cell": {"a": 4.887, "b": 5.496, "c": 6.191, "alpha": 81.7, "beta": 78.92, "gamma": 76.82}, "sites": [["Cu", "1a", 0, 0, 0], ["Cu", "1b", 0, 0, 0.5], ["Hg", "2i", 0.4966, 0.4301, 0.3141], ["F", "2i", 0.1591, 0.1958, 0.2586], ["F", "2i", 0.1763, 0.1089, 0.7055], ["F", "2i", 0.3023, 0.7171, 0.0128]], "relaxed_in": "r²SCAN", "starting_structure": "a calculated one from the Alexandria database"}, "values": {"refractive_index_at_long_wavelengths": 1.76, "electronic_permittivity": 3.09, "refractive_index_at_589_nm": 1.8, "refractive_index_at_589_nm_by_polarisation": {"at 31° from a": 1.69, "at 43° from b": 1.74, "at 13° from c": 1.95}, "birefringence_at_long_wavelengths": 0.224, "birefringence_at_589_nm": 0.259, "abbe_number": 25, "onset_of_direct_absorption_at_1_per_μm_eV": 3.66, "onset_above_band_gap_eV": 0.12, "onset_of_direct_absorption_at_10_per_μm_eV": 5.12, "direct_absorption_at_589_nm_per_μm": 0, "efficiency_of_an_ideal_solar_cell_0.5_μm_thick_by_direct_absorption_percent": 0.6}, "ground_state": {"method": "r²SCAN", "program": "dft", "energy_above_hull_meV_per_atom": 51, "magnetic_order": "antiferromagnetic"}, "notes_on_the_results": {"notes": ["Every transition is moved up by 2.00 eV, which makes the least direct gap 3.66 eV, as in HSE06. The band gap in HSE06 is 3.54 eV, and without phonons nothing is absorbed between the two.", "The transition across r²SCAN's least direct gap is weak: its Kane energy 2|p|²/m is 0.07 eV, as a mean over polarisations. The first transition at that point whose mean Kane energy is 1 eV or more lies 2.02 eV higher.", "Some polarisation reaches 1 per μm at 3.66 eV, and at 4.24 eV all of them do, a spread of 0.59 eV. The first polarisation lies at 12° from c and the last at 53° from a, 82° apart.", "Up to 11 eV, the mean ε₂, smoothed by 0.1 eV, has 5 peaks, of which the lowest in energy and the most prominent are 0.47 at 4.1 eV, 2.5 at 5.8 eV, 3.8 at 7.4 eV and 3.5 at 8.0 eV.", "The shift exceeds the gap that it corrects, so the strength of the absorption near the edge is uncertain. Where that absorption is strong, the index is uncertain too, even at long wavelengths. In a magnet one shift for all transitions is crude, and those within an ion's own shell, which colour many such crystals, are missing. If p, d or f levels of Hg form a band edge, spin–orbit coupling mixes them, which can brighten a weak or forbidden transition, though not one that parity forbids, and can shrink the spread between polarisations.", "The remaining notes are on the crystal's structure and ground state.", "Without a U, the gap in r²SCAN of a compound with moments on an open d shell can be several times too narrow."]}, "run_times": {"this_property": ["HSE06 single point with band energies (20 atoms, 24 k-points, bands at 6 k-points, spin-polarised): 30 s on 16 vCPUs (AMD EPYC).", "r²SCAN single point with independent-particle optics (20 atoms, 126 k-points, 186 bands, k·p interpolation between the k-points, spin-polarised): 4.1 min on 16 vCPUs (Intel Xeon).", "r²SCAN single point with independent-particle optics (20 atoms, 126 k-points, 1 k-point for the optics, 30 empty bands, spin-polarised): 63 s on 16 vCPUs (Intel Xeon).", "Together these used 91 vCPU-minutes."]}}